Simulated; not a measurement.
{"formula": "RbCdSbI6", "space_group": "P312", "property": "electric field gradients and quadrupole couplings", "method": {"name": "r²SCAN+rVV10", "program": "dft", "known_error": "In our tests on 74 crystals, 83 quadrupole couplings of various elements lay typically 10% from the measured ones, and within 25% four times in five, though small ones can be far off."}, "notes": ["The gradients are for atoms at rest. Vzz is the tensor's principal value of largest size. A coupling is the size of eQVzz/h, for the isotope's tabulated quadrupole moment Q (Stone, IAEA, INDC(NDS)-0833, 2021).", "Spin–orbit coupling is left out, which can move the gradients at and beside Sb and I. In our tests it moved some heavy elements' by next to nothing, and Bi's in Bi₂Se₃ by over half.", "The remaining notes are on the crystal's structure and ground state.", "The gap of a halide in r²SCAN+rVV10 is typically 25 to 35% too narrow, by our tests.", "With spin–orbit coupling a gap in r²SCAN+rVV10 is usually too narrow, so it needn't be nearer the real one than the gap without."], "caution": "Some of these results are doubtful; see the notes after them.", "structure": {"cell": {"a": 7.74, "c": 7.736}, "sites": [["Rb", "1a", 0, 0, 0], ["Cd", "1d", "1/3", "2/3", 0.5], ["Sb", "1f", "2/3", "1/3", 0.5], ["I", "6l", 0.0042, 0.3741, 0.2726]], "relaxed_in": "r²SCAN+rVV10", "starting_structure": "a calculated one from the Alexandria database"}, "values": {"sites": {"Rb": {"Vzz_1e21_V_per_m2": -1.08, "asymmetry": 0.0, "isotope": "87Rb", "quadrupole_coupling_size_MHz": 3.49, "highest_NQR_line_MHz": 1.74}, "Cd": {"Vzz_1e21_V_per_m2": -0.4, "asymmetry": 0.0}, "Sb": {"Vzz_1e21_V_per_m2": -0.31, "asymmetry": 0.0, "isotope": "121Sb", "quadrupole_coupling_size_MHz": 4.03, "highest_NQR_line_MHz": 1.21}, "I": {"Vzz_1e21_V_per_m2": -32.6, "asymmetry": 0.9, "Vzz_axis": "at 89° to its shortest bond (to Cd)", "isotope": "127I", "quadrupole_coupling_size_MHz": 542, "highest_NQR_line_MHz": 146}}}, "ground_state": {"method": "r²SCAN+rVV10", "program": "dft", "energy_above_hull_meV_per_atom": 52, "magnetic_order": "none"}, "notes_on_the_results": {"notes": ["By Löwdin's projections, I's p orbital along the axis of Vzz holds 1.96 electrons, and the two across it 1.74 each on average. These counts move charge from anions to cations, so they compare only between sites with like neighbours, and to about 0.03 electron. In our tests such counts followed large changes of a gradient, but not always those of about 10%.", "Where the asymmetry is near 1, Vzz's sign and axis say little."]}, "run_times": {"this_property": ["r²SCAN+rVV10 single point with electric field gradients (9 atoms, 5×5×5 k-mesh): 37 s on 4 vCPUs (Intel Xeon).", "r²SCAN+rVV10 single point (9 atoms, 5×5×5 k-mesh): 62 s on 4 vCPUs (Intel Xeon).", "Together these used 6.6 vCPU-minutes."]}}